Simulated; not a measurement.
{"series": "XPS lines: the O vacancy in a stack of SiO₂ on Si(110), by its depth at interface 1, Si(110) under SiO₂", "what_changes": "its depth. The atom with the hole differs too, as each member says", "about": "These values are gathered from the members' own records, and the series may have further members that aren't given here. A pair of members is compared in the methods that have both. The methods disagree on it if two put it in opposite orders, each by more than any stated margin, and it's otherwise too close to tell if one is within that margin. Signs are counted likewise. A percentage is null where the mean size is within the margin. Agreement between methods doesn't show that they're right.", "quantities": [{"quantity": "the change that the defect makes in an atom's O 1s binding energy, in eV, with the defect in charge 0", "methods_and_checks": ["XPS binding energies by ΔSCF in VASP 6.6.1, with plane waves to 420 eV and PAW potentials, in the screened hybrid HSE06, the meta-GGA r²SCAN and the GGA PBEsol, each self-consistent. A binding energy is the total energy with one core electron taken from one atom, less the ground state's, with the atoms held. The valence electrons relax about the hole. The hole is spherical and has no spin, and the other core electrons are frozen, so there are no multiplets, spin–orbit splittings, satellites or widths. The structures were relaxed beforehand in our DFT code's HSE06. The runs have the one k-point (¼, ¼, ¼). The electron leaves the cell, and the hole's periodic images are removed by this study's own solution of Komsa and Pasquarello's model, with the layers' calculated optical permittivities. That leaves a lone hole at its nearest interface, with the thick layer on each side going on for ever, and with any layer of under 8.5 Å between them as it is. No layer has free carriers. The defect has the lowest form that a search found near its site, from starts that were built by rule or proposed by learned potentials. It's named as it was built, and its bonds show what it became. Only a few of the added and near atoms have a hole. Most near ones were picked for a bond to an added atom or for the largest change of their potential in our DFT code, so they aren't typical. Each charge has the spin that a search for lower electronic states found in our DFT code, and keeps it with the hole. Of the charges that stayed at the defect, those given are up to three that HSE06 has lowest as the Fermi level crosses the gap of Si, with the one at its top, and the neutral one of a bare O vacancy. None under −4 was tried, and those over +4 only for some impurities and added protons. The defect's own images are removed by that model too, with static permittivities, and its cell is lined up with the clean stack at the far atoms. Each binding energy is calculated as a difference from the same line in a gas, and put on an absolute scale by the measured O 1s at 539.9 eV in H₂O (as given in Huang, J. Chem. Theory Comput., 20, 7990, 2024). A shift uses no measured value. The valence edge of Si is its bulk's, at the layer's middle in the clean stack, in each functional's own bands, and a crystal's includes spin–orbit coupling. Its distance from this cell's last filled level is our DFT code's, with r²SCAN's for PBEsol. A measurement from the Fermi level is higher by that level's height over the edge. Against measurements, this study's HSE06 values (r²SCAN's at metals) were off on average by 0.32 eV (28.4%) in 55 shifts of atoms at interfaces or defects (with the right sign in 50 of the 51 of 0.3 eV or more), 0.33 eV (12.1%) in 16 shifts between layers (with the right sign in 16 of the 16 of 0.3 eV or more) and 0.42 eV (42% of a typical shift of 1 eV) in 38 lines counted from another element's or from a metal's Fermi level. Our marks are 25% with nine right signs in ten for each of the first two groups, and 0.5 eV for the third. By those, the first misses. Without GeO₂'s values, whose miss led us to change Ge's PAW file, the first group was 0.29 eV (26.6%) off, and the first misses. 49 more measured values have no calculated one. A measured peak's assignment to a bonding is itself often inferred, and some were measured on another shell, as Ga's and Ge's 3d. Of the shifts in the first two groups, O's 12 were 0.50 eV (32.1%) off. As a test of the frozen core, HSE06's shifts between gas molecules were set against all-electron ΔSCF in PySCF: O 1s was, on average over 15 shifts, 0.02 eV (1%) off. Each value is one atom's, in one small model, and atoms of one bonding differ by a few tenths of an eV in a glass. The core is frozen but for the hole."], "members": [{"member": "a vacancy of O (built at O161), 0.2 Å into the amorphous SiO₂ from interface 1: O166, 2.2 Å from the defect's centre, with bonds to two Si", "HSE06": -0.11, "r²SCAN": -0.12, "PBEsol": -0.12}, {"member": "a vacancy of O (built at O229), 3.4 Å into the amorphous SiO₂ from interface 1: O206, 2.6 Å from the defect's centre, with bonds to two Si", "HSE06": -0.35, "r²SCAN": -0.35, "PBEsol": -0.32}], "agreement": {"margin": 0.1, "all methods": {"on_each_member's_sign": {"agree": 2, "disagree": 0}, "on_each_pair's_order": {"agree": 1, "disagree": 0}}, "r²SCAN against HSE06": {"on_each_member's_sign": {"agree": 2, "disagree": 0}, "on_each_pair's_order": {"agree": 1, "disagree": 0}, "mean_difference": -0.005, "mean_absolute_difference_as_percent_of_the_mean_size": 2.2, "mean_absolute_difference_in_changes_between_members_as_percent_of_their_mean_size": 4.2}, "PBEsol against HSE06": {"on_each_member's_sign": {"agree": 2, "disagree": 0}, "on_each_pair's_order": {"agree": 1, "disagree": 0}, "mean_difference": 0.01, "mean_absolute_difference_as_percent_of_the_mean_size": 8.7, "mean_absolute_difference_in_changes_between_members_as_percent_of_their_mean_size": 16.7}}}, {"quantity": "the change that the defect makes in an atom's Si 2p binding energy, in eV, with the defect in charge 0", "methods_and_checks": ["XPS binding energies by ΔSCF in VASP 6.6.1, with plane waves to 420 eV and PAW potentials, in the screened hybrid HSE06, the meta-GGA r²SCAN and the GGA PBEsol, each self-consistent. A binding energy is the total energy with one core electron taken from one atom, less the ground state's, with the atoms held. The valence electrons relax about the hole. The hole is spherical and has no spin, and the other core electrons are frozen, so there are no multiplets, spin–orbit splittings, satellites or widths. The structures were relaxed beforehand in our DFT code's HSE06. The runs have the one k-point (¼, ¼, ¼). The electron leaves the cell, and the hole's periodic images are removed by this study's own solution of Komsa and Pasquarello's model, with the layers' calculated optical permittivities. That leaves a lone hole at its nearest interface, with the thick layer on each side going on for ever, and with any layer of under 8.5 Å between them as it is. No layer has free carriers. The defect has the lowest form that a search found near its site, from starts that were built by rule or proposed by learned potentials. It's named as it was built, and its bonds show what it became. Only a few of the added and near atoms have a hole. Most near ones were picked for a bond to an added atom or for the largest change of their potential in our DFT code, so they aren't typical. Each charge has the spin that a search for lower electronic states found in our DFT code, and keeps it with the hole. Of the charges that stayed at the defect, those given are up to three that HSE06 has lowest as the Fermi level crosses the gap of Si, with the one at its top, and the neutral one of a bare O vacancy. None under −4 was tried, and those over +4 only for some impurities and added protons. The defect's own images are removed by that model too, with static permittivities, and its cell is lined up with the clean stack at the far atoms. Each binding energy is calculated as a difference from the same line in a gas, and put on an absolute scale by the measured Si 2p at 107.3 eV in SiH₄ (as given in Ozaki, arXiv:1607.05544, 2016). A shift uses no measured value. The valence edge of Si is its bulk's, at the layer's middle in the clean stack, in each functional's own bands, and a crystal's includes spin–orbit coupling. Its distance from this cell's last filled level is our DFT code's, with r²SCAN's for PBEsol. A measurement from the Fermi level is higher by that level's height over the edge. Against measurements, this study's HSE06 values (r²SCAN's at metals) were off on average by 0.32 eV (28.4%) in 55 shifts of atoms at interfaces or defects (with the right sign in 50 of the 51 of 0.3 eV or more), 0.33 eV (12.1%) in 16 shifts between layers (with the right sign in 16 of the 16 of 0.3 eV or more) and 0.42 eV (42% of a typical shift of 1 eV) in 38 lines counted from another element's or from a metal's Fermi level. Our marks are 25% with nine right signs in ten for each of the first two groups, and 0.5 eV for the third. By those, the first misses. Without GeO₂'s values, whose miss led us to change Ge's PAW file, the first group was 0.29 eV (26.6%) off, and the first misses. 49 more measured values have no calculated one. A measured peak's assignment to a bonding is itself often inferred, and some were measured on another shell, as Ga's and Ge's 3d. Of the shifts in the first two groups, Si's 36 were 0.20 eV (10.8%) off. As a test of the frozen core, HSE06's shifts between gas molecules were set against all-electron ΔSCF in PySCF: Si 2p was, on average over 5 shifts, 0.26 eV (12%) too large. Each value is one atom's, in one small model, and atoms of one bonding differ by a few tenths of an eV in a glass. The core is frozen but for the hole."], "members": [{"member": "a vacancy of O (built at O161), 0.2 Å into the amorphous SiO₂ from interface 1: Si112, 1.4 Å from the defect's centre, with bonds to four Si", "HSE06": -0.75, "r²SCAN": -0.77, "PBEsol": -0.67}, {"member": "a vacancy of O (built at O161), 0.2 Å into the amorphous SiO₂ from interface 1: Si137, 1.3 Å from the defect's centre, with bonds to three O and one Si", "HSE06": -0.67, "r²SCAN": -0.71, "PBEsol": -0.63}, {"member": "a vacancy of O (built at O229), 3.4 Å into the amorphous SiO₂ from interface 1: Si136, 1.4 Å from the defect's centre, with bonds to three O and one Si", "HSE06": -0.61, "r²SCAN": -0.66, "PBEsol": -0.57}, {"member": "a vacancy of O (built at O229), 3.4 Å into the amorphous SiO₂ from interface 1: Si141, 1.4 Å from the defect's centre, with bonds to three O and one Si", "HSE06": -0.64, "r²SCAN": -0.68, "PBEsol": -0.59}], "agreement": {"margin": 0.1, "all methods": {"on_each_member's_sign": {"agree": 4, "disagree": 0}, "on_each_pair's_order": {"agree": 0, "disagree": 0, "too_close_to_tell": 6}}, "r²SCAN against HSE06": {"on_each_member's_sign": {"agree": 4, "disagree": 0}, "on_each_pair's_order": {"agree": 1, "disagree": 0, "too_close_to_tell": 5}, "mean_difference": -0.0375, "mean_absolute_difference_as_percent_of_the_mean_size": 5.6, "mean_absolute_difference_in_changes_between_members_as_percent_of_their_mean_size": null}, "PBEsol against HSE06": {"on_each_member's_sign": {"agree": 4, "disagree": 0}, "on_each_pair's_order": {"agree": 0, "disagree": 0, "too_close_to_tell": 6}, "mean_difference": 0.0525, "mean_absolute_difference_as_percent_of_the_mean_size": 7.9, "mean_absolute_difference_in_changes_between_members_as_percent_of_their_mean_size": null}}}]}